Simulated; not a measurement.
{"formula": "SnSiSe4", "space_group": "P-42c", "property": "effective masses", "method": {"name": "r²SCAN+rVV10 without spin–orbit coupling or phonons, as the bare bands' conductivity masses, averaged over each edge's carriers at 300 K", "program": "The DFT code and BoltzTraP2 26.3.1"}, "notes": ["A carrier's mass is the harmonic mean over directions.", "The distance to the next band is the least at one k-point, among the states within 0.1 eV of the edge.", "Spin–orbit coupling on its heavy atoms can change the masses markedly.", "Coordinates of k are in the reciprocal axes of the conventional cell."], "caution": "Some of these results are doubtful; see the notes after them.", "structure": {"cell": {"a": 5.861, "c": 9.689}, "sites": [["Sn", "2e", 0, 0, 0], ["Si", "2b", 0.5, 0, 0.25], ["Se", "8n", 0.2544, 0.2829, 0.6296]], "relaxed_in": "r²SCAN+rVV10", "starting_structure": "a calculated one from the Alexandria database"}, "values": {"electron_mass_mₑ": 0.2, "electron_masses_by_direction_mₑ": {"in the ab plane": 0.2, "along c": 0.19}, "electron_density_of_states_mass_mₑ": 0.19, "effective_density_of_conduction_states_at_300_K_per_cm3": 2e+18, "conduction_bottom_at": "Γ", "distance_to_the_next_conduction_band_eV": 1.73, "hole_mass_mₑ": 2.6, "hole_masses_by_direction_mₑ": {"in the ab plane": 3.1, "along c": 1.9}, "hole_density_of_states_mass_mₑ": 5.4, "effective_density_of_valence_states_at_300_K_per_cm3": 3.1e+20, "valence_top_at": "near k = (0.5, 0.5, 0.18)", "distance_to_the_next_valence_band_eV": 0.27}, "ground_state": {"method": "r²SCAN+rVV10", "program": "dft", "energy_above_hull_meV_per_atom": 33, "magnetic_order": "none"}, "notes_on_the_results": {"notes": ["The valence band comes within 0.02 eV of its top at a point near k = (0.5, 0.38, 0) too.", "The gap of these bands, 0.71 eV, is well under HSE06's with spin–orbit coupling, 1.21, so a light band's mass is probably too light.", "The remaining notes are on the crystal's structure and ground state.", "At its size, the gap in r²SCAN+rVV10 is typically 20 to 40% too narrow, by our tests, and can be under half the real one."], "on_the_method": {"known_error": "These bands' gap is far from HSE06's, which our tests don't cover, and a light band's mass can then be off by a factor of two or more."}}, "run_times": {"this_property": ["r²SCAN+rVV10 single point with band energies, 2 runs (12 atoms, 64 k-points): 17 s (bands at 1 k-point) and 30 s (bands at 24 k-points) on 4 vCPUs (AMD EPYC).", "r²SCAN+rVV10 single point with band energies, 5 runs (12 atoms, 64 k-points): from 18 s (bands at 81 k-points) to 52 s (bands at 320 k-points) on 16 vCPUs (AMD EPYC), summing to 2.7 min.", "BoltzTraP2, band interpolation and Boltzmann transport (12 atoms, 4 bands, 460 irreducible k-points): 8 s on 4 vCPUs (Intel Xeon).", "Together these used 47 vCPU-minutes."]}}